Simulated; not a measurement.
{"formula": "Gd3MoO7", "space_group": "P2_12_12_1", "property": "magnetic ground state among collinear orders", "method": {"name": "r²SCAN+U (U = 2.7 eV on Mo)", "program": "dft", "known_error": "On oxides and halides with a U in our tests, it told rightly whether a magnet has a net moment or is an antiferromagnet in 158 of 184, missed measured ordered moments by 0.3 μB on average, and gave an order to 10 of 11 that really have none."}, "notes": ["The moments are spins alone, and a site's is that within a sphere whose radius is about 0.4 of its atom's shortest bond. That holds only a third to three quarters of a 4d or 5d ion's spin.", "A label such as Gd1 counts that element's sites, in the structure's order.", "The gap in r²SCAN+U may be too narrow, but a U on Mo or W can also open a gap in a crystal that is really a metal."], "caution": "Some of these results are doubtful; see the notes after them.", "values": {"magnetic_order": "antiferromagnetic", "kind_of_order_is_decided_in_this_method": true, "net_moment_μB_per_formula_unit": 0.0, "site_moments_μB": {"Gd1": [6.86, -6.86], "Gd2": [6.83, -6.83], "Gd3": [6.85, -6.85], "Mo": [0.48, -0.48], "O4": [0.04, -0.04]}, "list_of_orders": [{"order": "the ground state's order (spins opposed in all of the Mo–Mo pairs at 3.74 Å, all of the Gd1–Gd3 pairs at 3.55 Å and all of the Gd1–Gd2 pairs at 3.61 Å)", "energy_meV_per_magnetic_atom": -7.3}, {"order": "spins opposed in all of the Mo–Mo pairs at 3.74 Å, all of the Gd1–Gd3 pairs at 3.55 Å and none of the Gd1–Gd2 pairs at 3.61 Å", "energy_meV_per_magnetic_atom": -7.0}, {"order": "spins opposed in all of the Mo–Mo pairs at 3.74 Å, none of the Gd1–Gd3 pairs at 3.55 Å and all of the Gd1–Gd2 pairs at 3.61 Å", "energy_meV_per_magnetic_atom": -5.6}, {"order": "parallel spins", "energy_meV_per_magnetic_atom": 0}, {"order": "Gd opposed to Mo", "energy_meV_per_magnetic_atom": 2.1}]}, "structure": {"cell": {"a": 7.488, "b": 7.473, "c": 10.57}, "sites": [["Gd", "4a", 0.0378, 0.0134, 0.2443], ["Gd", "4a", 0.1986, 0.2535, 0.5173], ["Gd", "4a", 0.2169, 0.2444, 0.9673], ["Mo", "4a", 0.0039, 0.4999, 0.7495], ["O", "4a", 0.0007, 0.7673, 0.3826], ["O", "4a", 0.038, 0.7484, 0.116], ["O", "4a", 0.0891, 0.2539, 0.7431], ["O", "4a", 0.1245, 0.5536, 0.6024], ["O", "4a", 0.1799, 0.9625, 0.6245], ["O", "4a", 0.1979, 0.5322, 0.8725], ["O", "4a", 0.2168, 0.961, 0.8725]], "relaxed_in": "r²SCAN+U (U = 2.7 eV on Mo)", "starting_structure": "a calculated one from the Materials Project"}, "ground_state": {"method": "r²SCAN+U", "program": "dft", "energy_above_hull_meV_per_atom": 3}, "notes_on_the_results": {"notes": ["By their coarse meshes of k-points, the list's energies can be several meV off.", "One compound that might be among its lowest competing phases, Gd₄Mo₄O₁₁ (from the Materials Project, space group Pbam, with 76 atoms in its primitive cell), went uncalculated, so the energy above the hull may be too low.", "Spins are opposed in all of the Gd1–Gd3 pairs at 3.55 Å and in all of the Gd1–Gd2 pairs at 3.61 Å. The pairs of Mo spins that O bridges at over 140° are Mo–O–Mo at 3.74 Å (140°), all opposed.", "This is the lowest state found from 96 collinear starts. The list's distances and energies, per Gd, are from rougher runs with fewer k-points, on one structure close to the final one. With the two compared states relaxed and with the full k-points, this state lies 3.5 meV per Gd below parallel spins. The list leaves out further states, from −4.3 up.", "The electrons with a U may settle in several states, and this is the lowest that a search found in this cell."]}}